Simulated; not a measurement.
{"formula": "InAs", "space_group": "P6_3mc", "property": "point defect", "of": {"defect": "Sn on In's site"}, "method": {"name": "r²SCAN+rVV10 supercell at one k-point, searched from several starting structures in PBEsol, corrected for its size, and set against HSE06's band edges", "program": "VASP 6.6.1, with our DFT code for the band edges and the permittivity, and pydefect 0.10.1 for the correction", "known_error": "Twenty donors' levels were 0.15 eV from measured ones on average, but the seven deeper than 0.1 eV were 0.4 off and the worst 1.4; formation energies were 0.5 eV off for Schottky and Frenkel pairs, nearly all in halides, and a like calculation of neutral oxygen vacancies was 0.8 eV off."}, "caution": "Some of these results are doubtful; see the notes after them.", "structure": {"cell": {"a": 4.291, "c": 7.054}, "sites": [["In", "2b", "1/3", "2/3", 0], ["As", "2b", "1/3", "2/3", 0.3743]], "relaxed_in": "r²SCAN+rVV10", "starting_structure": "a calculated one from the Open Quantum Materials Database"}, "values": {"host_band_gap_eV": 0.47, "stable_charges": [1, 0], "transition_levels": [{"charges": "+1/0", "above_valence_band_eV": 0.46, "below_conduction_band_eV": 0.0, "kind": "shallow donor"}], "formation_energy_with_fermi_level_at_valence_band_top_eV": {"+1": -0.4, "0": 0.06}, "formation_energy_with_fermi_level_in_mid_gap_eV": -0.17, "growth_for_these_energies": {"favours_the_defect": "most", "chemical_potentials_from_elements_at_0_K_eV": {"Sn": -0.15, "In": -0.68}, "in_equilibrium_with": ["solid SnAs from the Materials Project"]}}, "ground_state": {"method": "r²SCAN+rVV10", "program": "our DFT code", "energy_above_hull_meV_per_atom": 7, "magnetic_order": "none"}, "notes_on_the_results": {"notes": ["Charges from +1 to −1 were calculated, in a supercell of 48 atoms whose images lie 11.1 Å apart. There, at one mean-value k-point, away from Γ, VASP relaxed ten defect structures with PBEsol, and then, with r²SCAN+rVV10, the best at each charge that the defect held. A relaxation stops, often at its first step in the second functional, once it is predicted to gain under 4 meV more in the first or 8 meV in the second, and that gain is counted. One that runs out of steps may have up to 50 meV left. The size correction (after Kumagai and Oba) uses a static permittivity of 13.1 to 14.5 by axis, from our DFT code's perturbation theory with r²SCAN. That functional gives this crystal a direct gap of only 0.21 eV, so the permittivity is a rough one, from a coarse k-mesh that avoids the points of high symmetry.", "Aligned by the mean electrostatic potential, HSE06's valence-band top lies 0.14 eV below r²SCAN+rVV10's, and its conduction-band bottom 0.15 eV above r²SCAN+rVV10's, whose gap is 0.18 eV with the supercell's settings. Unless it is said below, a deep level stays put while those edges move, so its depth changes by that edge's shift.", "The level (+1/0) is shallow: no deeper state of its electron was found by a search that began in PBEsol, and a hydrogen-like model with a calculated band mass of 0.049 free-electron masses binds it by under 0.01 eV.", "At a charge of +1, it has 4 As at 2.62 Å, where In had 4 As at 2.63 Å.", "With the Fermi level at the valence-band top, the formation energy is 2.26 eV at a charge of −1. By these runs that charge is never stable, and in a larger cell the defect may not keep it.", "With the Fermi level less than 0.40 eV above the valence-band top its energy is below zero, so it would form until it had pushed the Fermi level back.", "With so narrow a gap in r²SCAN the bands are far from parabolic, so the band mass is rough, and so is a shallow level's depth. Only the nearest neighbours are listed, so longer bonds may be left out.", "The remaining notes are on the crystal's structure and ground state.", "The crystal lies 7 meV per atom above another structure of this formula, a measured one (COD 1537448) in space group F-43m.", "In r²SCAN+rVV10, a gap as narrow as this crystal's is often half the real one, or less."]}, "run_times": {"this_property": ["Our DFT code, r²SCAN single point, 2 runs (4 atoms): 6 s (108 k-points) and 10 s (486 k-points) on 4 vCPUs (Intel Xeon).", "Our DFT code, r²SCAN single point with band energies, 3 runs (4 atoms): from 6 s (245 k-points, bands at 3 k-points) to 14 s (245 k-points, bands at 112 k-points) on 4 vCPUs, summing to 28 s.", "Our DFT code, HSE06 single point (4 atoms, 196 k-points): 16 s on 16 vCPUs (AMD EPYC).", "Our DFT code, HSE06 single point with band energies (4 atoms, 196 k-points, bands at 3 k-points): 43 s on 16 vCPUs (AMD EPYC).", "Our DFT code, r²SCAN DFPT permittivity and Born charges with their ground state (4 atoms, 75 k-points): 95 s on 4 vCPUs (AMD EPYC).", "Our DFT code, r²SCAN DFPT Γ-point phonons with their ground state (4 atoms, 75 k-points): 3.8 min on 4 vCPUs (AMD EPYC).", "pydefect, finite-size charge corrections, 10 runs: 2 s each on 4 vCPUs (Intel Xeon), summing to 20 s.", "Its runs, timed or not, include those on the perfect crystal, and any on an element, but not those behind its hull of competing phases."]}}